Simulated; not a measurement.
{"material": "amorphous Si₄₆Ag₁₃Ge₁₀Te₃₁", "family": "selector and phase-change alloys", "design": {"base": "Si", "second": "Ag", "second_percent": 13, "third": "Ge", "third_percent": 10, "fourth": "Te", "fourth_percent": 31}, "nominal_atomic_percent": {"Ag": 13.0, "Ge": 10.0, "Si": 46.0, "Te": 31.0}, "method": "One cell of this glass, which learned potentials quenched from the melt and DFT then relaxed. One cell's values scatter about the glass's. The melts were cooled under a load, which was chosen to bring six trial glasses near their measured densities. So fast a quench leaves more disorder than a real glass has, and the composition may really crystallise or unmix. VASP then calculated the cells in r²SCAN+rVV10 at one k-point, without spin. A cell counts as relaxed if no force is over 0.15 eV/Å. A learned potential proposes how the ions follow a strain or a field, and directions in which it slides are pinned. That can leave one cell's modulus a fifth too high. The moduli are Voigt's averages, an upper bound. Neighbours are counted within 0.4 Å of the sum of their covalent radii but not across four-membered rings, and their means are over the atoms. The mean bond length averages each kind of bond's median. The formation energy is from the elements' crystals and molecules, whose runs had their own cutoff and k-meshes, with no correction. The electrons' responses are plain r²SCAN's. The spectrum is of independent electrons on a finer mesh, with the empty bands raised by HSE06's shift. Tauc's line is fitted where α is 100,000 to 400,000 per cm. The index is at 1550 nm, from that spectrum alone. The index leaves out the defects' absorption, below the Tauc gap or under 0.25 eV in r²SCAN. A nearly gapless cell's index can be a fifth from the others'.", "check_against_measurements": {"summary": "Against measurements on chalcogenide films and glasses, this method's mean error, and its root-mean-square error in a change, were: density 3% low and 4% (32 cases, and 1 with no value); Young's modulus 14% low and 20% (32 cases); index 7% high and 11% (18 cases); dielectric constant κ 4% high and 24% (8 cases, and 2 with no value); Tauc gap 22% low and 29% (27 cases). Over amorphous materials of all sorts, they were 1% high and 2% for 50 bond lengths, and 1% high and 13% for 53 coordination numbers. Between like materials the Tauc gap did no better than predicting no change. There were too few cases to judge dielectric constant κ. No formation energy or thermal conductivity was compared.", "properties": {"density": {"bar": "met", "least_change_taken_as_resolved": "10%"}, "Young's modulus": {"bar": "missed, with an error in a change of 20%, against a bar of 13% and 44% for predicting no change", "least_change_taken_as_resolved": "22%"}, "refractive index": {"bar": "missed, with an error in a change of 11%, against a bar of 3.5% and 22% for predicting no change", "least_change_taken_as_resolved": "13%"}, "mean bond length": {"bar": "missed, with an error in a change of 2.7% among films, against a bar of 2% and 22% for predicting no change", "least_change_taken_as_resolved": "4%"}, "mean coordination number": {"bar": "missed, with an error in a change of 13% (15% among films), against a bar of 10% and 69% for predicting no change", "least_change_taken_as_resolved": "17%"}}, "failed": {"Tauc gap, between like materials": "an error in a change of 29%, against a bar of 9% and 24% for predicting no change"}}, "atoms_in_the_cell": {"Ag": 12, "Ge": 10, "Si": 45, "Te": 30}, "density_g_per_cm3": 4.896, "youngs_modulus_gpa": 50.723, "mean_coordination": 3.856, "mean_bond_length_angstrom": 2.581, "formation_energy_ev_per_atom": 0.16, "refractive_index": 4.611, "tauc_gap_ev": 0.425, "bulk_modulus_gpa": 39.648, "shear_modulus_gpa": 19.709, "hse06_gap_between_levels_at_gamma_ev": 0.307, "failures": ["It gave no response to a field. Its gap in r²SCAN is under 0.25 eV, which is too narrow for a finite field."], "structure_from_the_learned_potential": {"cubic_cell_side_angstrom": 13.289, "positions_angstrom": {"Ag": [[11.957, 6.159, 3.441], [7.667, 3.15, 3.654], [1.407, 11.028, 3.462], [0.391, 11.035, 6.04], [1.535, 6.623, 3.872], [1.457, 2.235, 2.055], [7.009, 11.01, 8.375], [12.37, 5.231, 8.583], [4.353, 1.264, 11.58], [11.925, 2.63, 1.632], [2.9, 4.422, 3.019], [4.873, 0.447, 1.148]], "Ge": [[3.557, 11.584, 1.468], [5.189, 6.842, 9.12], [6.116, 9.22, 6.444], [6.25, 5.837, 5.251], [10.115, 9.635, 8.131], [10.988, 11.826, 13.219], [9.112, 11.434, 6.624], [4.685, 5.469, 7.129], [2.638, 4.974, 9.786], [12.306, 4.079, 10.918]], "Si": [[5.349, 4.104, 3.832], [6.937, 8.464, 8.928], [11.254, 7.644, 10.951], [8.676, 13.083, 2.61], [12.165, 9.219, 6.927], [0.27, 9.137, 8.813], [9.02, 10.39, 12.078], [7.983, 12.489, 12.06], [1.056, 1.449, 6.796], [1.87, 3.472, 5.877], [8.925, 7.599, 8.251], [9.555, 7.316, 0.952], [12.007, 0.485, 12.293], [5.967, 3.902, 1.555], [0.221, 1.506, 8.97], [1.45, 12.05, 0.29], [11.613, 7.111, 13.171], [5.514, 11.316, 5.29], [5.779, 6.28, 1.415], [10.651, 2.171, 11.436], [9.214, 9.623, 1.039], [6.615, 7.835, 3.071], [0.098, 0.574, 0.907], [7.855, 8.198, 5.031], [13.256, 7.132, 9.895], [1.972, 6.97, 11.036], [13.068, 10.571, 12.84], [2.159, 12.826, 5.97], [8.739, 0.926, 10.623], [2.047, 7.432, 0.045], [3.784, 10.721, 3.765], [10.255, 11.364, 2.272], [10.632, 9.859, 10.442], [3.536, 8.355, 9.91], [4.994, 9.651, 11.302], [12.819, 10.65, 10.478], [3.962, 2.745, 5.103], [7.208, 8.912, 11.259], [13.227, 12.959, 10.444], [7.464, 2.532, 0.263], [7.3, 0.253, 0.773], [0.035, 8.521, 0.598], [9.182, 6.628, 6.203], [3.392, 6.528, 1.827], [12.146, 1.425, 5.845]], "Te": [[4.881, 5.286, 11.229], [4.762, 2.825, 7.537], [8.196, 0.467, 8.232], [2.573, 9.462, 7.864], [11.38, 2.713, 8.072], [8.207, 4.324, 6.392], [3.947, 9.24, 0.265], [3.14, 0.672, 3.851], [7.478, 6.713, 12.72], [3.751, 2.986, 0.53], [7.132, 13.235, 4.642], [1.386, 2.821, 10.915], [13.195, 8.668, 3.1], [2.376, 12.549, 11.209], [6.889, 10.125, 1.845], [9.571, 5.953, 10.056], [9.932, 9.775, 4.521], [11.765, 6.684, 6.26], [0.173, 3.815, 3.968], [9.75, 3.601, 0.051], [5.754, 12.036, 10.751], [2.083, 5.908, 6.608], [11.597, 12.511, 7.088], [4.403, 12.648, 7.18], [9.294, 5.788, 2.867], [10.007, 1.753, 3.557], [13.036, 5.036, 0.135], [6.832, 2.612, 11.04], [4.163, 8.182, 3.918], [12.506, 12.586, 3.045]]}}, "structure_relaxed_by_dft": {"cubic_cell_side_angstrom": 13.411, "positions_angstrom": {"Ag": [[11.99, 6.418, 3.549], [8.007, 2.801, 4.524], [1.463, 11.201, 3.441], [0.284, 11.019, 5.978], [1.587, 6.641, 3.926], [1.469, 2.307, 2.017], [6.84, 11.096, 8.646], [12.441, 5.283, 8.648], [4.443, 1.277, 11.756], [12.116, 2.74, 1.475], [3.108, 4.483, 2.977], [5.043, 0.679, 1.169]], "Ge": [[3.727, 11.903, 1.375], [5.31, 6.905, 9.086], [6.069, 9.306, 6.578], [6.11, 5.546, 5.069], [10.289, 9.837, 8.307], [11.333, 12.01, 13.285], [9.047, 11.474, 6.798], [4.673, 5.514, 7.094], [2.815, 5.12, 9.844], [12.489, 4.349, 11.134]], "Si": [[5.756, 3.527, 3.795], [7.024, 8.594, 9.074], [11.403, 7.737, 11.174], [8.677, 13.19, 2.861], [12.297, 9.228, 7.057], [0.266, 9.022, 8.913], [9.04, 10.418, 12.17], [8.1, 12.564, 12.342], [0.8, 1.503, 6.56], [1.785, 3.506, 5.734], [9.068, 7.836, 8.433], [9.73, 7.474, 1.073], [12.258, 0.56, 12.09], [5.904, 3.962, 1.482], [0.154, 1.486, 8.841], [1.599, 12.333, 0.115], [11.795, 7.221, 13.4], [5.433, 11.403, 5.413], [5.86, 6.372, 1.434], [10.664, 2.093, 11.294], [9.335, 9.79, 1.015], [6.728, 7.317, 3.501], [0.154, 0.769, 0.599], [7.923, 8.516, 5.134], [13.395, 7.067, 10.163], [2.074, 7.017, 11.215], [13.41, 10.734, 12.896], [1.913, 12.907, 5.855], [8.723, 0.769, 10.78], [2.107, 7.489, 0.103], [3.868, 10.854, 3.66], [10.087, 11.314, 2.59], [10.811, 9.984, 10.652], [3.616, 8.352, 9.978], [5.037, 9.651, 11.459], [13.062, 10.686, 10.542], [3.89, 2.761, 4.985], [7.256, 8.953, 11.444], [0.035, 13.022, 10.308], [7.566, 2.589, 0.307], [7.469, 0.304, 0.915], [0.121, 8.674, 0.584], [9.168, 6.886, 6.373], [3.497, 6.645, 1.869], [11.862, 1.511, 5.982]], "Te": [[5.142, 5.461, 11.263], [4.743, 2.818, 7.441], [8.115, 0.281, 8.346], [2.552, 9.392, 7.922], [11.3, 2.718, 8.431], [8.066, 4.665, 6.737], [3.973, 9.44, 0.285], [3.03, 0.653, 3.797], [7.69, 6.797, 12.935], [3.699, 3.108, 0.41], [6.979, 13.404, 4.766], [1.333, 2.92, 10.745], [0.055, 8.789, 3.115], [2.478, 12.766, 11.094], [7.054, 10.252, 1.963], [9.704, 6.104, 10.15], [10.116, 9.723, 4.593], [11.774, 6.734, 6.364], [0.192, 4.024, 3.83], [9.934, 3.562, 13.309], [5.789, 12.084, 11.142], [2.016, 5.887, 6.684], [11.634, 12.616, 6.943], [4.166, 12.774, 7.182], [9.292, 5.872, 2.932], [10.377, 1.785, 3.694], [13.369, 5.224, 0.285], [6.884, 2.529, 11.213], [4.112, 8.282, 3.915], [12.508, 12.475, 2.51]]}}, "run_times": ["melt and quench on the learned potential PET-MAD-S 1.6 (with VASP's single points, to correct its pressure), 6 runs (97 to 103 atoms): 2,835 to 6,716 s each on 4 vCPUs (AMD EPYC, Intel Xeon).", "r²SCAN+rVV10 relaxation in VASP, 6 runs (97 to 103 atoms): 607 to 1,175 s each on 16 vCPUs (AMD EPYC).", "a step, with no result, 4 runs: 60 to 102 s each on 16 vCPUs (AMD EPYC, Intel Xeon).", "r²SCAN+rVV10 elastic constants in VASP, 6 runs (97 to 103 atoms): 573 to 1,263 s each on 16 vCPUs (AMD EPYC, Intel Xeon).", "HSE06 levels in VASP, 4 runs (97 to 103 atoms): 115 to 189 s each on 16 vCPUs (AMD EPYC, Intel Xeon).", "r²SCAN optical spectrum in VASP, 4 runs (97 to 103 atoms): 397 to 534 s each on 16 vCPUs (AMD EPYC, Intel Xeon)."]}